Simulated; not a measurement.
{"formula": "FeGaF6", "space_group": "R-3", "property": "phonon spectrum", "method": {"name": "harmonic phonons by finite displacements in r²SCAN+U", "program": "The DFT code for the forces and phonopy 4.13 for the interpolation, with our own scripts for the force constants and sums", "known_error": "In our tests of r²SCAN on magnetic insulators, mostly with a U, the highest optical frequency at Γ, without any longitudinal shift, was typically 1% from the measured one and at worst 35% (17 crystals), and the entropy, which lacks the spins' part, up to 22% too low (4)."}, "notes": ["The force constants are from frozen waves at 8 distinct wavevectors, on a superlattice that is at least 10 Å across.", "Its magnetic state has less symmetry than its space group, as has any distortion that comes with it, which can split modes, and where it makes two kinds of one named point, the softer is listed.", "The LO–TO splitting is from Born charges and ε∞ found by perturbation theory with PBEsol+U, on the crystal as relaxed in PBEsol+U, with a U of 3.5 eV on Fe, so the longitudinal modes and the highest frequency are less sure than the rest.", "The optical frequencies at Γ are without the shift of the longitudinal modes.", "The sums over the modes are given whether or not the crystal survives to each temperature, and leave out anharmonicity, thermal expansion and the spins' part.", "An instability between the calculated wavevectors could be missed, as could a weak one to a uniform strain.", "The Debye temperature is that of a Debye spectrum with the same mean frequency, and can lie far from the usual one, which rests on the sound waves.", "The dispersion's lines are in the reciprocal axes of the conventional cell, and run from Γ up to the wave that doubles the primitive cell. A point with * is interpolated, which is least sure for the lowest branches, and can make a real mode imaginary. At ζ = 0 the longitudinal modes have their shift for that direction. The moments make some equivalent directions unlike. Each line is only one of those, and its indices don't say which.", "Wavevectors q are in the reciprocal axes of the conventional cell.", "The remaining notes are on the crystal's structure and ground state.", "In our tests on five chlorides and bromides, the gap in r²SCAN with a U was up to 1.5 eV too narrow. We have tested no fluoride, whose gap may be several eV too narrow.", "r²SCAN+U can choose the wrong magnetic order, or give one to a crystal that really has none."], "values": {"has_imaginary_modes": false, "highest_frequency_cm-1": 661, "optical_frequencies_at_gamma_cm-1": [133, 133, 177, 178, 210, 214, 215, 215, 224, 292, 318, 318, 368, 368, 377, 421, 421, 525, 534, 534, 649], "highest_longitudinal_frequency_at_gamma_cm-1": 661, "frequencies_at_zone_boundary_cm-1": {"q = (0, 1/2, 1)": [76, 78, 118, 142, 170, 177, 178, 198, 206, 208, 242, 246, 253, 264, 322, 388, 397, 422, 436, 522, 525, 529, 576, 619], "q = (1/2, 0, 1/2)": [107, 113, 129, 132, 151, 167, 182, 199, 231, 237, 254, 261, 298, 308, 315, 323, 359, 365, 459, 463, 503, 507, 644, 653], "q = (0, 0, 3/2)": [121, 121, 126, 126, 166, 167, 211, 211, 219, 219, 246, 254, 316, 316, 325, 325, 337, 351, 463, 463, 507, 507, 649, 660]}, "dispersion_cm-1": {"(ζ, 0, 0)": {"ζ = 0": [0, 0, 0, 133, 133, 177, 182, 210, 214, 215, 224, 262, 292, 318, 318, 368, 377, 397, 421, 421, 525, 534, 649, 655], "ζ = 3/8*": [88, 92, 122, 137, 147, 168, 181, 190, 225, 234, 241, 271, 273, 300, 322, 340, 367, 388, 442, 464, 511, 521, 639, 648], "ζ = 3/4*": [81, 113, 127, 143, 156, 177, 183, 200, 222, 225, 235, 255, 291, 308, 316, 339, 356, 398, 453, 463, 506, 526, 636, 645], "ζ = 9/8*": [87, 99, 130, 138, 143, 183, 194, 198, 220, 224, 231, 266, 298, 308, 312, 342, 365, 373, 443, 465, 514, 522, 643, 653], "ζ = 3/2": [76, 78, 118, 142, 170, 177, 178, 198, 206, 208, 242, 246, 253, 264, 322, 388, 397, 422, 436, 522, 525, 529, 576, 619]}, "(ζ, ζ, 0)": {"ζ = 0": [0, 0, 0, 133, 133, 177, 182, 210, 214, 215, 224, 262, 292, 318, 318, 368, 377, 397, 421, 421, 525, 534, 649, 655], "ζ = 1/6*": [60, 91, 95, 137, 139, 175, 183, 197, 217, 229, 233, 276, 281, 308, 330, 341, 350, 402, 435, 450, 513, 529, 643, 650], "ζ = 1/4*": [85, 117, 120, 143, 148, 166, 183, 184, 215, 240, 245, 267, 278, 306, 315, 323, 365, 409, 450, 461, 505, 526, 634, 643], "ζ = 1/3*": [103, 116, 120, 142, 159, 167, 178, 186, 214, 239, 241, 248, 278, 285, 310, 342, 387, 418, 452, 474, 511, 524, 621, 629], "ζ = 1/2": [76, 78, 118, 142, 170, 177, 178, 198, 206, 208, 242, 246, 253, 264, 322, 388, 397, 422, 436, 522, 525, 529, 576, 619]}, "(0, 0, ζ)": {"ζ = 0": [0, 0, 0, 133, 133, 177, 178, 214, 215, 215, 224, 290, 292, 318, 318, 368, 368, 378, 421, 421, 534, 534, 649, 661], "ζ = 3/8*": [39, 39, 54, 135, 135, 179, 179, 209, 218, 218, 225, 288, 295, 317, 317, 361, 361, 376, 427, 427, 532, 532, 649, 661], "ζ = 3/4*": [74, 74, 103, 138, 138, 185, 186, 198, 224, 224, 228, 280, 309, 313, 314, 348, 348, 370, 441, 441, 524, 524, 650, 661], "ζ = 9/8*": [102, 102, 136, 136, 140, 185, 198, 198, 225, 225, 235, 266, 313, 313, 326, 333, 334, 360, 456, 456, 513, 513, 649, 660], "ζ = 3/2": [121, 121, 126, 126, 166, 167, 211, 211, 219, 219, 246, 254, 316, 316, 325, 325, 337, 351, 463, 463, 507, 507, 649, 660]}}, "density_of_states": {"bin_width_cm-1": 40, "percent_of_modes": [0, 2, 8, 11, 12, 12, 8, 8, 5, 6, 4, 5, 6, 4, 0, 5, 3]}, "mean_frequency_cm-1": 305, "mean_frequency_by_element_cm-1": {"Fe": 283, "Ga": 258, "F": 317}, "debye_temperature_of_the_mean_frequency_K": 585, "widest_gap_cm-1": 41, "branch_groups": [{"branches": 22, "range_cm-1": [0, 534], "kinetic_energy_percent": {"F": 74, "Fe": 13, "Ga": 13}}, {"branches": 2, "range_cm-1": [575, 661], "kinetic_energy_percent": {"F": 90}}], "zero_point_energy_meV_per_atom": 56.7, "vibrational_free_energy_meV_per_atom": {"50 K": 57, "100 K": 55, "200 K": 45, "298 K": 27, "600 K": -67, "1000 K": -249}, "vibrational_entropy_J_per_K_mol_atoms": {"50 K": 1.1, "100 K": 5.1, "200 K": 14.1, "298 K": 21.6, "600 K": 37.2, "1000 K": 49.5}, "isochoric_heat_capacity_J_per_K_mol_atoms": {"50 K": 2.9, "100 K": 9.1, "200 K": 16.9, "298 K": 20.4, "600 K": 23.6, "1000 K": 24.4}, "isochoric_specific_heat_at_298_K_J_per_g_K": 0.681, "mean_on_site_force_constant_N_per_m": {"Fe": 331, "Ga": 356, "F": 142}, "rms_displacement_along_one_axis_at_298_K_Å": {"Fe": 0.073, "Ga": 0.072, "F": 0.102}, "rms_displacement_along_one_axis_at_0_K_Å": {"Fe": 0.039, "Ga": 0.037, "F": 0.062}, "rms_displacement_by_axis_at_298_K_Å": {"Fe": {"c": 0.07, "perpendicular to c": 0.074}, "Ga": {"c": 0.07, "perpendicular to c": 0.074}, "F": {"c": 0.104, "perpendicular to c": 0.101}}}, "structure": {"cell": {"a": 5.016, "c": 13.287}, "sites": [["Fe", "3a", 0, 0, 0], ["Ga", "3b", 0, 0, 0.5], ["F", "18f", 0.005, 0.3865, 0.2489]], "relaxed_in": "r²SCAN+U (U = 2.5 eV on Fe)", "starting_structure": "a calculated one from the Alexandria database"}, "ground_state": {"method": "r²SCAN+U", "program": "dft", "energy_above_hull_meV_per_atom": 7, "magnetic_order": "antiferromagnetic"}, "notes_on_the_results": {"notes": ["The zone's boundary is listed only where a wave doubles the cell. The softest mode there has 37% of its kinetic energy on F, 36% on Ga and 26% on Fe.", "The forces are those of its calculated antiferromagnetic order at 0 K."]}, "run_times": {"this_property": ["r²SCAN+U single point, 124 runs (spin-polarised): from 12 s (16 atoms, 96 k-points) to 45 s (32 atoms, 48 k-points) on 16 vCPUs, summing to 56 min.", "PBEsol+U single point (16 atoms, 60 k-points, spin-polarised): 18 s on 4 vCPUs (AMD EPYC).", "PBEsol+U single point (16 atoms, 192 k-points, spin-polarised): 13 s on 16 vCPUs (AMD EPYC).", "PBEsol+U relaxation (16 atoms, 60 k-points, spin-polarised, 6 steps): 9 s on 16 vCPUs (AMD EPYC).", "PBEsol+U single point with band energies, 2 runs (16 atoms, 192 k-points, spin-polarised): 12 s (bands at 14 k-points) and 19 s (bands at 134 k-points) on 16 vCPUs (AMD EPYC).", "PBEsol+U DFPT permittivity and Born charges with their ground state (16 atoms, 54 k-points, further k-points of its own for the field's response, spin-polarised): 22 s on 16 vCPUs (AMD EPYC).", "phonopy, phonon spectrum and thermal properties from given force constants (8 atoms): 5 s on 4 vCPUs (AMD EPYC).", "phonopy, phonon density of states from given force constants (8 atoms): 2 s on 4 vCPUs (AMD EPYC).", "phonopy, phonon dispersion from given force constants (8 atoms): 2 s on 4 vCPUs (AMD EPYC).", "Together these used 15 vCPU-hours."]}}